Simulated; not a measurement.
{"formula": "CrAl10", "space_group": "Fd-3m", "property": "magnetic moments under pressure", "method": {"name": "r²SCAN, from cells of slightly less and more volume with the shape and atoms relaxed, at 0 K", "program": "dft", "known_error": "In our tests of r²SCAN on three strongly magnetic metals, the net moment's fall with pressure was within 12% of the measured one in two of them, but three times too small in YFe₂, and in 29 crystals whose d ln m/d ln V was 1 or more, another meta-GGA found no magnetic order in half, and typically differed by a factor of two in the rest."}, "notes": ["The remaining notes are on the crystal's structure and ground state.", "r²SCAN puts the magnetic metals Cr, Fe and Co too low in energy beside many of their compounds, so one that has been made can seem unstable, most of all where that element is among its competing phases.", "r²SCAN can give a metal moments that are too large, or that the real one lacks, and can choose the wrong order."], "structure": {"origin_choice": 2, "cell": {"a": 14.267}, "sites": [["Cr", "16c", 0, 0, 0], ["Al", "16d", 0.5, 0.5, 0.5], ["Al", "48f", 0.263, 0.125, 0.125], ["Al", "96g", 0.0594, 0.0594, 0.8239]], "relaxed_in": "r²SCAN", "starting_structure": "a guess, made by putting other elements into another crystal's structure, and relaxing or resizing it with learned potentials"}, "values": {"log_moment_slope_with_log_volume": 5.61, "hydrostatic_bulk_modulus_GPa": 87.0}, "ground_state": {"method": "r²SCAN", "program": "dft", "energy_above_hull_meV_per_atom": 51, "magnetic_order": "ferromagnetic"}, "notes_on_the_results": {"notes": ["With 2% less and more volume (steps of 0.02 in ln V), and the shape and atoms relaxed, in the same magnetic order, the pressure changes by +1.81 and −1.67 GPa, which is a bulk modulus of 87.0 GPa.", "The integral of the spin density's size, which is 0.19 μB per atom, changes by −11.93% when squeezed and by +10.52% when stretched, so d ln m/d ln V is 5.61. The net moment changes by −0.178 and +0.147 μB per formula unit."]}, "run_times": {"this_property": ["r²SCAN relaxation in a fixed cell, 3 runs (44 atoms, 5×5×5 k-mesh, spin-polarised, 3 steps): 29 to 39 s each on 16 vCPUs (AMD EPYC), summing to 1.7 min."]}}